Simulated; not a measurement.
{"formula": "Y2Ni2Ga7Ge", "space_group": "I4mm", "property": "relaxed structure and formation energy", "method": {"name": "r²SCAN", "program": "dft", "known_error": "On alloys and other crystals with few anions or none in our tests, it missed measured formation enthalpies by 0.05 eV per atom and volumes by 1.5% on average. Its competing phases and elements may have used any of our builds. Put on one zero, their energies agreed within 0.13 meV per atom in nine of ten, but about one magnetic run in fifty ended in another state."}, "notes": ["A learned potential took the relaxation's first steps, and DFT finished it. No distortion of lower symmetry was looked for, except any that an order of spins or orbitals brings, so the crystal may be unstable against one.", "The hull is built from a list of measured and predicted phases of these elements, in the same method. Most of those were relaxed by a learned potential and then loosely by DFT, which in a few left the potential's cell as it was.", "In our tests the cohesive energies of 22 transition metals missed by 0.4 eV per atom on average, and a compound carries its elements' errors in proportion.", "The states at the Fermi level are averaged over about 0.1 eV.", "A label such as Y1 counts that element's sites, in the structure's order.", "Our list of phases has no other structure of this formula, so none was compared."], "values": {"formation_energy_eV_per_atom": -0.549, "energy_above_hull_meV_per_atom": 16, "cohesive_energy_eV_per_atom": 3.99, "band_gap_eV": 0.0, "states_at_fermi_level_per_eV_per_atom": 0.31, "unenhanced_sommerfeld_coefficient_mJ_per_K2_per_mol_of_atoms": 0.73, "density_g_per_cm3": 6.85, "volume_Å3_per_atom": 17.28, "magnetic_order": "none", "dimensions_of_bonding": 3, "is_polar": true, "nearest_neighbours_Å": {"Ni–Ga": 2.28, "Y–Ge": 2.95, "Y–Ga": 3.0}, "neighbours": {"Y1": "4 Ge at 2.95 Å and 8 Ga (4 at 3.00 and 4 at 3.11 Å)", "Y2": "12 Ga (4 at 3.03, 4 at 3.15 and 4 at 3.28 Å) and 4 Ni at 3.33 Å", "Ni1": "8 Ga (4 at 2.43 and 4 at 2.48 Å) [cube]", "Ni2": "5 Ga (1 at 2.28 and 4 at 2.30 Å) and 5 Y (1 at 3.29 and 4 at 3.33 Å)", "Ga1": "1 Ni at 2.28 Å, 4 Ga at 2.64 Å and 4 Y at 3.03 Å", "Ga2": "2 Ni at 2.43 Å, 5 Ga (1 at 2.59 and 4 at 2.95 Å), 2 Y at 3.00 Å and 2 Ge at 3.02 Å", "Ga3": "2 Ni at 2.48 Å, 7 Ga (1 at 2.59, 2 at 2.64 and 4 at 2.95 Å) and 2 Y at 3.15 Å", "Ga4": "2 Ni at 2.30 Å (129° apart), 4 Ga at 2.95 Å, 2 Ge at 3.09 Å and 4 Y (2 at 3.11 and 2 at 3.28 Å)", "Ge": "4 Y at 2.95 Å and 8 Ga (4 at 3.02 and 4 at 3.09 Å) [cuboctahedron]"}, "lowest_mixture_of_other_formulas": [{"formula": "Ni2Ga3", "space_group": "P-3m1", "share_of_atoms": 0.365, "formation_energy_eV_per_atom": -0.426, "structure_is_from": "the Materials Project"}, {"formula": "Y2Ga3Ge", "space_group": "Pmm2", "share_of_atoms": 0.312, "formation_energy_eV_per_atom": -0.758, "structure_is_from": "Alexandria"}, {"formula": "Y3NiGa10", "space_group": "Pmmm", "share_of_atoms": 0.292, "formation_energy_eV_per_atom": -0.592, "structure_is_by_analogy": true}, {"formula": "Ge", "share_of_atoms": 0.031}], "energy_above_that_mixture_meV_per_atom": 16}, "structure": {"cell": {"a": 4.165, "c": 23.908}, "sites": [["Y", "2a", 0, 0, 0], ["Y", "2a", 0, 0, 0.2977], ["Ni", "2a", 0, 0, 0.1426], ["Ni", "2a", 0, 0, 0.8623], ["Ga", "2a", 0, 0, 0.767], ["Ga", "4b", 0, 0.5, 0.0905], ["Ga", "4b", 0, 0.5, 0.1989], ["Ga", "4b", 0, 0.5, 0.4034], ["Ge", "2a", 0, 0, 0.4988]], "relaxed_in": "r²SCAN", "before_relaxation": {"source": "a calculated one, made by putting other elements into a structure from the Materials Project or the Crystallography Open Database and relaxing it with the learned potential PET-OMat", "space_group": "I4mm", "cell": {"a": 4.206, "c": 24.108}, "sites": [["Y", "2a", 0, 0, 0], ["Y", "2a", 0, 0, 0.2984], ["Ni", "2a", 0, 0, 0.1417], ["Ni", "2a", 0, 0, 0.8623], ["Ga", "2a", 0, 0, 0.7668], ["Ga", "4b", 0, 0.5, 0.0889], ["Ga", "4b", 0, 0.5, 0.1985], ["Ga", "4b", 0, 0.5, 0.405], ["Ge", "2a", 0, 0, 0.4954]]}}, "notes_on_the_results": {"notes": ["The formation energy is relative to hcp Y (ferromagnetic in r²SCAN, unlike the real metal; the moments lower that metal by about 40 meV per Y atom), ferromagnetic fcc Ni, α-Ga and diamond Ge.", "No lower state came from starting with parallel or opposed spins."]}, "run_times": {"relaxation_and_ground_state": ["r²SCAN single point, 9 runs: from 12 s (12 atoms, 144 k-points, spin-polarised, light settings) to 55 s (24 atoms, 72 k-points, spin-polarised, light settings) on 4 vCPUs, summing to 3.8 min.", "r²SCAN single point, 3 runs (24 atoms, spin-polarised, light settings): from 12 s to 23 s (both of those: 72 k-points) on 16 vCPUs (AMD EPYC), summing to 57 s.", "r²SCAN relaxation (12 atoms, 243 k-points, 7 steps): 9 s on 16 vCPUs (AMD EPYC).", "r²SCAN single point with band energies (12 atoms, 256 k-points, bands at 106 k-points): 45 s on 4 vCPUs (Intel Xeon 6975P-C).", "Together these used 36 vCPU-minutes."]}}